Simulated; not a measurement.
{"formula": "ZrTi2AuN", "space_group": "P4/mmm", "property": "electric field gradients and quadrupole couplings", "method": {"name": "r²SCAN", "program": "dft", "known_error": "These runs use the DFT code's usual PAW data, as the ground state did."}, "notes": ["The gradients are for atoms at rest. Vzz is the tensor's principal value of largest size. A coupling is the size of eQVzz/h, for the isotope's tabulated quadrupole moment Q (Stone, IAEA, INDC(NDS)-0833, 2021).", "Spin–orbit coupling is left out, which can move the gradients at and beside Au. In our tests it moved some heavy elements' by next to nothing, and Bi's in Bi₂Se₃ by over half.", "The gradients are those of the magnetic state, whose order, uneven filling of the orbitals or slight distortion can give a site a gradient or an asymmetry that the structure's symmetry forbids. Where it makes a site's atoms differ, the largest is given. An NQR line leaves out the hyperfine field of that order, which would split it.", "The remaining notes are on the crystal's structure and ground state.", "r²SCAN can give a metal moments that are too large, or that the real one lacks, and can choose the wrong order."], "caution": "Some of these results are doubtful; see the notes after them.", "values": {"sites": {"Zr": {"Vzz_1e21_V_per_m2": -9.05, "asymmetry": 0.0, "isotope": "91Zr", "quadrupole_coupling_size_MHz": 38.5, "highest_NQR_line_MHz": 11.6}, "Ti": {"Vzz_1e21_V_per_m2": -7.82, "asymmetry": 0.13, "isotope": "49Ti", "quadrupole_coupling_size_MHz": 46.7, "highest_NQR_line_MHz": 9.99}, "Au": {"Vzz_1e21_V_per_m2": 3.18, "asymmetry": 0.0, "Vzz_axis": "along c", "isotope": "197Au", "quadrupole_coupling_size_MHz": 42.0, "highest_NQR_line_MHz": 21.0}, "N": {"Vzz_1e21_V_per_m2": 0.45, "asymmetry": 0.0, "isotope": "14N", "quadrupole_coupling_size_MHz": 0.223, "highest_NQR_line_MHz": 0.167}}}, "structure": {"cell": {"a": 4.128, "c": 4.468}, "sites": [["Zr", "1a", 0, 0, 0], ["Ti", "2e", 0, 0.5, 0.5], ["Au", "1c", 0.5, 0.5, 0], ["N", "1b", 0, 0, 0.5]], "relaxed_in": "r²SCAN", "starting_structure": "a calculated one from the Alexandria database"}, "ground_state": {"method": "r²SCAN", "program": "dft", "energy_above_hull_meV_per_atom": 26, "magnetic_order": "antiferromagnetic"}, "notes_on_the_results": {"notes": ["By Löwdin's projections in the DFT code, Au's d orbitals hold 9.50 electrons, and dxy + dx²−y² − (dxz + dyz)/2 − dz² is −0.02, with z along the axis of Vzz. These counts move charge from anions to cations, so they compare only between sites with like neighbours, and to about 0.03 electron. A positive imbalance makes Vzz more positive, but uneven p orbitals, which aren't counted, often outweigh it.", "The gradient at Au is less sure than the known error says. Those of linear gold(I) were 11 to 38% too small, and those of square-planar gold(III) up to 1.9 mm/s off, most of all where the measured one is near zero.", "At Zr, Ti and N, a coarser mesh of k-points may change the gradient by up to a quarter, or by 0.04 × 10²¹ V/m² where it is small."]}, "run_times": {"this_property": ["r²SCAN single point with electric field gradients (10 atoms, 2,700 k-points, spin-polarised): 46 s on 16 vCPUs (Intel Xeon).", "r²SCAN single point with electric field gradients on a coarser k-mesh as a check (10 atoms, 1,210 k-points, spin-polarised): 3.5 min on 4 vCPUs (Intel Xeon).", "r²SCAN single point (10 atoms, 576 k-points, spin-polarised): 42 s on 4 vCPUs (AMD EPYC).", "Together these used 29 vCPU-minutes."]}}